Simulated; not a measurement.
{"step": "ScCp2Cl* → ScCpCl* + (Cp)*", "abbreviations": {"Cp": "cyclopentadienyl, C5H5"}, "face": "ScSi(010)", "about": "Part of a network of reactions for the thermal atomic layer deposition of ScSi on itself. The slab was cut from the crystal at rev-vdW-DF2's lattice (a = 3.975, b = 9.870, c = 3.658 Å), and is 7.6 Å thick, with its lowest 50% of atoms held and Sc and Si outermost. In rev-vdW-DF2 it had the lowest surface energy of 26 endings of 9 low-index faces that aren't polar, each in its smallest cell, at chemical potentials midway between those of the film's equilibria with its two neighbouring solids. In rev-vdW-DF2's tests of this slab with Cl, CO and an adatom, a finer k-mesh than the energies' moved an energy of adsorption by up to 0.01 eV (0.6%), a wider cell (where the site was the same) by 0.007 eV (0.3%), and more held layers by 0.02 eV (1.1%), where the percentages are of those energies' mean size. Its low work function can bring the program's warning of density in the vacuum, but 7.5 Å more vacuum moved the energies of HN(CH₃)₂, CH₃ and Br by at most 0.001 eV (0.1% of their binding).", "method": "Plane-wave PAW DFT in our DFT code. rev-vdW-DF2 made the structures and vibrations, from starts that learned potentials proposed, and r²SCAN+rVV10, optB88-vdW and RPBE are single points on those structures. optB88-vdW is close kin to rev-vdW-DF2, so their agreement shows little, and RPBE has no dispersion, so it binds large fragments too weakly. A star marks what is adsorbed. Each fragment is alone in its cell on a clean face, where a film that grows is crowded and rough. Energies are electronic, with no zero-point energy unless they say so. The slab is Sc44Si44, with its lowest 44 atoms held, in a cell of 1.60 nm² by 27.5 Å, with a dipole correction. Its k-mesh is 2×2 shifted for structures and 2×2 shifted for energies, which are extrapolated from a Gaussian smearing of 0.2 eV. Each energy had a search for lower electronic states. rev-vdW-DF2's also tested for a magnet, and the other methods have spin only where it found one. Wavenumbers are with the slab held still, so by the reduced mass the stretch of a bond to one of its atoms is too low, by up to about half where that atom is much the lighter. Reactants and products are each at their lowest found, and apart, from runs that aren't among those timed here. For a metal complex that any cycle doses, a whole silane, H2, O2, O3 and N2O, that is only among the forms in which it lands from the gas. Free molecules and solids were relaxed in rev-vdW-DF2 too, in cells and meshes of their own, and each method has one cutoff for them and the slab. Atoms count as bonded within 1.22 times the sum of their covalent radii plus 0.1 Å, and hollows of different stacking aren't told apart.", "search": "The learned potential PET-MAD began 32 scans, and refined the lowest. Another learned potential climbed from 32 copies of the lowest tops. DFT tried 3 of the lowest paths, and a lower one may exist. Moves between sites and conformers are taken to be faster than the step. One calculator jumped between all these structures, which is the likely cause of any warning on its trajectory's energy.", "known_errors": ["Against 15 barriers of small molecules on Ru, Rh, Ir and NiAl, derived from measurements (three are those of functionals that match molecular beams, one of them RPBE), the mean absolute error was 0.41 eV (46% of the mean size) in rev-vdW-DF2, 0.50 (55%) in r²SCAN+rVV10, 0.35 (39%) in optB88-vdW and 0.16 (18%) in RPBE. On average rev-vdW-DF2 put the 7 from the gas 0.56 eV (77%) too low, the 5 splittings on the surface 0.29 eV (31%) too low and the 3 recombinations 0.28 eV (22%) too high. In rev-vdW-DF2, 29 differences between them of over 0.2 eV (0.87 on average) were 58% off, and 86% had the right sign. So rev-vdW-DF2 missed our pass mark (0.2 eV and 25%, with differences under 50% off and 85% right in sign). RPBE met it. Trends between faces are barely tested. No measured case had a halogen, a precursor or a large ligand, or was on Mo or a silicide.", "In all 26 whole reactions that were checked against tabulated enthalpies (of metal halides, carbonyls and RuO₄), all four methods put the way from the gaseous precursor to the film too far uphill, by a mean 1.6 to 1.9 eV a molecule (47% to 57% of the mean size). Their spread doesn't show this error, and how it's shared among the steps is unknown.", "A random 162 steps were searched again on PET-MAD alone, about three times as hard and from another seed. In rev-vdW-DF2 its top was over 0.1 eV lower (about 14% of a typical barrier) in 24, and that much higher in 11. Only 10 of the lower ones were converged saddles that lead to the products, and those were at most 0.5 eV lower.", "As a test of the program alone, VASP made r²SCAN+rVV10 single points on the same structures for 1099 steps of smaller fragments without spin. Its barriers differed from our DFT code's by a mean 0.004 eV (0.6% of their mean size), and by at most 0.03."], "outcome": "The top is a saddle that was converged on DFT's forces, with a negative curvature along its mode. DFT relaxations from its two sides gave the structures before and after it. Those could stop at 0.05 eV/Å, so either may be a shelf and no true minimum. It's the highest point of a path of several stages, not all of which DFT followed. The reactants are still whole on both sides of this saddle, so it only changes how they're bound. A further search went on from there towards the products, and its top lies 0.11 eV lower in rev-vdW-DF2.", "top_above_the_reactants_eV": {"rev-vdW-DF2": 0.37, "r²SCAN+rVV10": 0.37, "optB88-vdW": 0.32, "RPBE": 0.25, "range": "0.12 eV, 37% of their mean size (0.05 eV without RPBE)"}, "top_above_the_free_molecule_eV": {"rev-vdW-DF2": -2.09, "r²SCAN+rVV10": -2.18, "optB88-vdW": -2.26, "RPBE": -0.4, "range": "1.86 eV, 107% of their mean size (0.17 eV without RPBE)", "signs": "agree"}, "reaction_energy_eV": {"rev-vdW-DF2": -0.01, "r²SCAN+rVV10": -0.04, "optB88-vdW": -0.04, "RPBE": -0.26, "range": "0.25 eV, of values near zero (0.03 eV without RPBE)", "signs": "too near zero to tell"}, "rates": {"about": "By transition-state theory, at kT/h over the highest in free energy of the top and the two sides, with no tunnelling, diffusion or count of equivalent paths. Where two fragments meet, a constant is per site, and is to be multiplied by both coverages. The adsorbate's atoms vibrate harmonically on a rigid slab, with imaginary modes and those under 50 cm⁻¹ raised to that, which understates the entropy of what is loosely bound.", "°C": [200, 300, 400], "forward": {"rev-vdW-DF2_zero_point_change_to_the_top_eV": -0.04, "rev-vdW-DF2_prefactor_over_the_top_at_300_°C_per_s": "1.7e+13", "log10_rate_constant_per_s": {"rev-vdW-DF2": [9.8, 10.4, 10.9], "r²SCAN+rVV10": [9.7, 10.3, 10.8], "optB88-vdW": [10.3, 10.8, 11.2], "RPBE": [10.9, 11.4, 11.7], "range": [1.2, 1.1, 0.9], "range_without_RPBE": [0.6, 0.5, 0.4]}}, "backward": {"rev-vdW-DF2_zero_point_change_to_the_top_eV": -0.02, "rev-vdW-DF2_prefactor_over_the_top_at_300_°C_per_s": "3.3e+12", "log10_rate_constant_per_s": {"rev-vdW-DF2": [8.7, 9.4, 9.8], "r²SCAN+rVV10": [8.4, 9.1, 9.6], "optB88-vdW": [9.0, 9.6, 10.1], "RPBE": [7.2, 8.2, 8.8], "range": [1.8, 1.4, 1.3], "range_without_RPBE": [0.6, 0.5, 0.5]}}, "from_the_gas": {"about": "Of an ideal gas that is trapped at every collision, and then either leaves or takes this step, on 15 sites a nm².", "collisions_per_site_and_s_at_10_Pa": [5600.0, 5100.0, 4700.0], "log10_chance_per_collision": {"rev-vdW-DF2": [0.0, 0.0, 0.0], "r²SCAN+rVV10": [0.0, 0.0, 0.0], "optB88-vdW": [0.0, 0.0, 0.0], "RPBE": [-0.9, -1.5, -2.0], "range": [0.9, 1.5, 2.0], "range_without_RPBE": [0.0, 0.0, 0.0]}}}, "in_rev-vdW-DF2": {"apart": {"ScCp2Cl*": "Sc to 3 Sc and 1 Si; C to 1 Sc (×3); H to 1 Sc (×2); Cl to 1 Sc", "ScCpCl*": "Sc to 4 Sc and 1 Si; C to 1 Sc (×2); H to 1 Sc; Cl to 1 Sc", "(Cp)*": "C to 1 Sc (×5)"}, "along_the_path": {"before": {"eV_against_the_top_on_the_structures_mesh": -0.35, "parting_Sc1–C4_Å": 2.58, "bonded": "Sc to 3 Sc and 1 Si; C to 1 Sc (×3); H to 1 Sc (×2); Cl to 1 Sc"}, "top": {"eV_against_the_top_on_the_structures_mesh": 0.0, "parting_Sc1–C4_Å": 2.54, "bonded": "Sc to 4 Sc and 1 Si; C to 1 Sc (×2); H to 1 Sc; Cl to 1 Sc"}, "after": {"eV_against_the_top_on_the_structures_mesh": -0.48, "parting_Sc1–C4_Å": 2.55, "bonded": "Sc to 4 Sc and 1 Si; C to 1 Sc (×6); H to 1 Sc; Cl to 1 Sc"}}, "at_the_top": {"bonds_to_the_slab_Å": {"Sc1–Si(s)": [2.74], "Sc1–Sc(s)": [3.51, 3.58, 3.58, 3.6], "C8–Sc(s)": [2.47], "C16–Sc(s)": [2.56], "H17–Sc(s)": [2.13], "Cl22–Sc(s)": [2.49]}, "own_bonds_Å": {"Sc1–C4": 2.54, "C2–C4": 1.42, "Sc1–C6": 2.66, "C4–C6": 1.42, "C6–C8": 1.42, "C2–C10": 1.4, "C8–C10": 1.42, "Sc1–C12": 2.53, "Sc1–C14": 2.52, "C12–C14": 1.41, "Sc1–C16": 2.47, "C14–C16": 1.43, "Sc1–C18": 2.45, "C16–C18": 1.45, "Sc1–C20": 2.5, "C12–C20": 1.42, "C18–C20": 1.42, "Sc1–Cl22": 2.54}, "bader_charge_e": -0.79, "bader_charges_e": {"Sc1": 1.55, "C2": -0.06, "C4": -0.19, "C6": -0.18, "C8": -0.24, "C10": -0.1, "C12": -0.12, "C14": -0.13, "C16": -0.31, "C18": -0.26, "C20": -0.12, "Cl22": -0.76}, "work_function_eV": {"clean": 2.94, "with_it": 3.24}, "d_band_centre_of_the_bonded_atoms_when_clean_eV": 1.38, "largest_move_of_a_slab_atom_Å": 0.14, "wavenumbers_cm-1": "66i 45 48 56 68 75 103 112 127 135 169 196 212 224 235 269 280 303 584 588 597 599 676 691 721 768 781 784 797 816 820 836 842 852 891 911 944 961 993 1020 1029 1048 1056 1063 1112 1126 1200 1221 1301 1340 1357 1363 1399 1412 1414 1418 2755 2932 2993 3106 3119 3122 3132 3135 3141 3157", "structure_Å": "Sc1 0.00 0.00 2.41; C2 0.76 -2.68 3.90; H3 1.73 -2.67 4.38; C4 -0.32 -1.80 4.17; H5 -0.36 -1.12 5.01; C6 -1.38 -2.10 3.28; H7 -2.39 -1.70 3.29; C8 -0.96 -3.21 2.50; H9 -1.62 -3.83 1.88; C10 0.36 -3.57 2.89; H11 0.94 -4.41 2.50; C12 -0.43 1.39 4.48; H13 -0.02 1.06 5.44; C14 0.23 2.23 3.56; H15 1.22 2.66 3.69; C16 -0.61 2.39 2.42; H17 -0.65 3.33 1.82; C18 -1.82 1.63 2.67; H19 -2.77 1.79 2.13; C20 -1.69 1.03 3.95; H21 -2.42 0.39 4.43; Cl22 2.53 -0.18 2.60; Si(s) -0.05 -0.05 -0.33; Sc(s) 2.61 -0.53 0.13; Sc(s) -2.69 0.52 0.09; Sc(s) -0.40 -2.74 0.14; Sc(s) 0.26 2.64 0.02"}}, "notes": ["Whatever has over nine atoms other than H is in a wider cell than the rest. Each energy is taken against its own cell's clean slab."], "run_times": ["a search for a fragment's poses with the learned potential PET-MAD (110 atoms): 1,942 s on 16 vCPUs (Intel Xeon).", "a search for a step's saddles with the learned potential PET-MAD, 2 runs (110 atoms): 2,331 to 2,665 s each on 16 vCPUs (AMD EPYC, Intel Xeon).", "rev-vdW-DF2 search for a saddle and its ends in our DFT code, with the learned potential PET-MAD choosing the steps, 3 runs (110 atoms): 629 to 2,202 s each on 16 vCPUs (AMD EPYC, Intel Xeon).", "rev-vdW-DF2 relaxation of a slab in our DFT code (88 atoms): 95 s on 16 vCPUs (Intel Xeon).", "rev-vdW-DF2 single point on a slab in our DFT code, with a search for lower electronic states, 3 runs (88 to 110 atoms): 34 to 303 s each on 16 vCPUs (AMD EPYC).", "r²SCAN+rVV10 single point on a slab in our DFT code, with a search for lower electronic states, 2 runs (88 to 110 atoms): 153 to 173 s each on 16 vCPUs (AMD EPYC, Intel Xeon).", "optB88-vdW single point on a slab in our DFT code, with a search for lower electronic states, 2 runs (88 to 110 atoms): 49 to 52 s each on 16 vCPUs (AMD EPYC).", "RPBE single point on a slab in our DFT code, with a search for lower electronic states, 2 runs (88 to 110 atoms): 47 to 48 s each on 16 vCPUs (Intel Xeon).", "searches for saddles and their ends with a learned potential, and not DFT (110 atoms): 29 s on one shared H100.", "rev-vdW-DF2 force constants of an adsorbate by finite differences in our DFT code, 4 runs (110 atoms): 687 to 1,282 s each on 16 vCPUs (AMD EPYC, Intel Xeon)."]}